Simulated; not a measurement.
{"formula": "LaIrIn3", "space_group": "Pnma", "property": "relaxed structure and formation energy", "method": {"name": "r²SCAN", "program": "dft", "known_error": "On alloys and other crystals with few anions or none in our tests, it missed measured formation enthalpies by 0.05 eV per atom and volumes by 1.5% on average. Its competing phases and elements may have used any of our builds. Put on one zero, their energies agreed within 0.13 meV per atom in nine of ten, but about one magnetic run in fifty ended in another state."}, "notes": ["A learned potential took the relaxation's first steps, and DFT finished it. No distortion of lower symmetry was looked for, except any that an order of spins or orbitals brings, so the crystal may be unstable against one.", "The values with spin–orbit coupling rest on a further run, with no atom moved. All the others leave it out.", "The hull is built from a list of measured and predicted phases of these elements, in the same method. Most of those were relaxed by a learned potential and then loosely by DFT, which in a few left the potential's cell as it was.", "In our tests the cohesive energies of 22 transition metals missed by 0.4 eV per atom on average, and a compound carries its elements' errors in proportion.", "The states at the Fermi level are averaged over about 0.1 eV.", "A label such as In1 counts that element's sites, in the structure's order.", "The formation energy is relative to double hcp La, fcc Ir and tetragonal In.", "Our list of phases has no other structure of this formula, so none was compared."], "structure": {"cell": {"a": 9.13, "b": 4.495, "c": 11.769}, "sites": [["La", "4c", 0.2053, 0.25, 0.0042], ["Ir", "4c", 0.1198, 0.25, 0.3586], ["In", "4c", 0.0538, 0.25, 0.5869], ["In", "4c", 0.3519, 0.25, 0.7116], ["In", "4c", 0.3987, 0.25, 0.2917]], "relaxed_in": "r²SCAN", "before_relaxation": {"source": "a calculated one from the Alexandria database", "space_group": "Pnma", "cell": {"a": 9.202, "b": 4.503, "c": 11.834}, "sites": [["La", "4c", 0.2064, 0.25, 0.0034], ["Ir", "4c", 0.1231, 0.25, 0.3596], ["In", "4c", 0.053, 0.25, 0.5875], ["In", "4c", 0.3483, 0.25, 0.7111], ["In", "4c", 0.4033, 0.25, 0.2942]]}}, "values": {"formation_energy_eV_per_atom": -0.588, "energy_above_hull_meV_per_atom": 37, "cohesive_energy_eV_per_atom": 4.24, "band_gap_eV": 0.0, "states_at_fermi_level_per_eV_per_atom": 0.38, "unenhanced_sommerfeld_coefficient_mJ_per_K2_per_mol_of_atoms": 0.89, "density_g_per_cm3": 9.29, "volume_Å3_per_atom": 24.15, "magnetic_order": "none", "formation_energy_with_spin_orbit_eV_per_atom": -0.587, "band_gap_with_spin_orbit_eV": 0.0, "states_at_fermi_level_with_spin_orbit_per_eV_per_atom": 0.38, "dimensions_of_bonding": 3, "is_polar": false, "nearest_neighbours_Å": {"Ir–In": 2.66, "La–Ir": 3.25}, "neighbours": {"La": "2 Ir at 3.25 Å and 11 In at 3.29 to 4.11 Å", "Ir": "7 In at 2.66 to 2.85 Å and 2 La at 3.25 Å", "In1": "3 Ir (1 at 2.75 and 2 at 2.82 Å), 6 In at 3.00 to 3.32 Å and 3 La (2 at 3.29 and 1 at 3.36 Å) [distorted cuboctahedron]", "In2": "2 Ir at 2.85 Å, 6 In at 3.00 to 3.34 Å and 4 La (2 at 3.36, 1 at 3.69 and 1 at 4.11 Å)", "In3": "2 Ir at 2.66 and 2.68 Å (156° apart), 6 In (2 at 3.20, 2 at 3.32 and 2 at 3.34 Å) and 4 La (2 at 3.49, 1 at 3.69 and 1 at 3.82 Å) [distorted cuboctahedron]"}, "lowest_mixture_of_other_formulas": [{"formula": "LaIrIn4", "space_group": "Cmcm", "share_of_atoms": 0.6, "formation_energy_eV_per_atom": -0.574, "structure_is_from": "Alexandria"}, {"formula": "LaIrIn2", "space_group": "Cmcm", "share_of_atoms": 0.4, "formation_energy_eV_per_atom": -0.701, "structure_is_from": "the Materials Project"}], "energy_above_that_mixture_meV_per_atom": 37}, "notes_on_the_results": {"notes": ["No lower state came from starting with parallel or opposed spins."]}, "run_times": {"relaxation_and_ground_state": ["The learned potential PET-MAD, first guess at the structure, which DFT may not use (20 atoms): 10 s on 4 vCPUs (AMD EPYC).", "r²SCAN single point, 2 runs (20 atoms): 39 s (72 k-points, light settings) and 70 s (24 k-points, spin-polarised) on 4 vCPUs (Intel Xeon).", "r²SCAN single point, 9 runs: from 24 s (20 atoms, 72 k-points, spin-polarised, light settings) to 50 s (40 atoms, 36 k-points, spin-polarised, light settings) on 16 vCPUs (Intel Xeon), summing to 5.2 min.", "r²SCAN relaxation (20 atoms, 84 k-points, 5 steps): 39 s on 16 vCPUs (Intel Xeon).", "r²SCAN single point with band energies (20 atoms, 108 k-points, bands at 102 k-points): 45 s on 16 vCPUs (Intel Xeon).", "r²SCAN single point with density of states (20 atoms, 48 k-points, 384-point k-mesh for the density of states): 37 s on 16 vCPUs (Intel Xeon).", "r²SCAN+SOC single point with density of states (20 atoms, 48 k-points, 384-point k-mesh for the density of states): 2.1 min on 16 vCPUs (Intel Xeon).", "Together these used 2.6 vCPU-hours."]}}